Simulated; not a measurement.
{"title": "Co-reactant's ligand exchange, on α-cristobalite SiO₂(101) with 4.9 single silanols per nm²: first MoCl₅ binds at O–H and loses Cl as HCl; and in this step H₂O replaces the grafted group's Cl with OH, releasing HCl", "sort": "co-reactant's ligand exchange", "process": "Steps of this sort occur in a co-reactant's half-cycle of atomic layer deposition. These molecules and this surface are one of many combinations that were calculated for comparison, and need not be a working process.", "equation": "O–MoCl₄* + H₂O → O–MoCl₃(OH)* + HCl", "notation": "A star marks what is bound to the surface. The atoms before a grafted atom count the surface's hydrogens that its ligands have taken, and it may be bonded to more.", "surface": "α-cristobalite SiO₂(101) with 4.9 single silanols per nm², carrying the product of O–H* + MoCl₅ → O–MoCl₄* + HCl. Its Mo atom is bonded to one O of the face's own", "molecules": ["MoCl₅, molybdenum pentachloride", "H₂O, water", "HCl, hydrogen chloride"], "series": [{"series": "on several surfaces: first MoCl₅ binds at X–H and loses Cl as HCl; and in this step H₂O replaces the grafted group's Cl with OH, releasing HCl", "what_changes": "the surface", "here": "α-cristobalite SiO₂(101) with 4.9 single silanols per nm²"}, {"series": "on α-cristobalite SiO₂(101) with 4.9 single silanols per nm²: first MCl₅ binds at O–H and loses Cl as HCl; and in this step H₂O replaces the grafted group's Cl with OH, releasing HCl", "what_changes": "the central atom M", "here": "Mo"}, {"series": "on α-cristobalite SiO₂(101) with 4.9 single silanols per nm²: first a precursor of Mo binds at O–H and loses Cl as HCl; and in this step H₂O replaces the grafted group's Cl with OH, releasing HCl", "what_changes": "the rest of the precursor", "here": "MoCl₅"}, {"series": "on α-cristobalite SiO₂(101) with 4.9 single silanols per nm²: first MoCl₅ binds at O–H and loses Cl as HCl; and in this step HY replaces the grafted group's Cl with Y, releasing HCl", "what_changes": "the molecule HY", "here": "H₂O"}, {"series": "on α-cristobalite SiO₂(101) with 4.9 single silanols per nm²: first MoCl₅ binds at O–H and loses Cl as HCl; and in this step H₂O replaces the grafted group's Cl with OH, releasing HCl, with or without a helper, whose own adsorption counts in energies from the gas", "what_changes": "the helping molecule", "here": "none"}, {"series": "on α-cristobalite SiO₂(101) with 4.9 single silanols per nm²: H₂O replaces one Cl of grafted MoCl₅ after another", "what_changes": "the number of ligands already replaced", "here": 0}], "method": {"slab": "The slab was cut from the bulk crystal, with two sheets of tetrahedra. Its lowest layers are held at the bulk's places, and their cut bonds are capped with H. Its top was annealed with the learned potential PET-MAD-S 1.6, and r²SCAN+rVV10 then chose among several forms. The cell has r²SCAN+rVV10's own lattice constants. For this record DFT relaxed all but the 40 held atoms of the slab's 116 (MoSi₃₂H₁₅O₆₄Cl₄), in a periodic cell of 12.86 by 12.86 Å at 99° (1.63 nm²) that is 25 Å high.", "dft": "Plane-wave PAW DFT in our DFT code, with a cutoff of 540 eV (around which the plane waves fade out), the Γ point alone, Gaussian smearing of 0.01 eV and a dipole correction. Each gas is one molecule in a box, at the same cutoff. Structures were converged on r²SCAN+rVV10's own forces, to 0.03 eV/Å unless a doubt says otherwise, by our optimiser, in which a learned potential only chooses the next point. Each energy is then a single point with a search for lower electronic states, magnetic ones included. The values in HSE06-D3(BJ), rev-vdW-DF2 and RPBE are such single points on r²SCAN+rVV10's structures, and not those methods' own minima or saddles. RPBE has no dispersion term, so can put a state that dispersion binds, as it does a large adsorbed molecule, far too high.", "search": "Paths were searched with the potential PET-MAD (PET-MAD-S 1.6, learned from r²SCAN without spin), with D3(BJ) added. From 12 choices of reacting atoms it relaxed 309 poses with the bonds half made, tried to climb from 45 of them to saddles, and drove the bonds from 30 other starts, and found 58 paths, repeats included. The choices were of these sorts: at the grafted Mo, with the molecule's hydrogen going straight to the Cl; at the grafted Mo, with the molecule's proton passed on by an OH bonded to one Si. A second learned potential made 161 further searches for saddles and relaxed 200 poses of the adsorbed gas. The path that is given began as the second potential's proposal. 8 of the lowest paths were then tried in DFT. The record gives one that runs downhill from the gas if there is one, and otherwise the lowest, preferring those without side reactions. Each saddle has a negative curvature in DFT, and was followed down on both sides. A lower path, or another reaction altogether, may exist. Any barrier between the gas and the path's start wasn't searched for in DFT.", "clusters": "A value “on a cluster” is the slab's in HSE06-D3(BJ), plus the named method's less HSE06-D3(BJ)'s on H7Cl4MoO3Si, which is cut from each structure around the reacting atoms, with H on its 4 cut bonds. A gas is its own cluster. Those runs are our DFT code's, all-electron and scalar-relativistic, with the functionals in x2c-TZVPPall with added diffuse functions, and with no counterpoise correction. CCSD(T) is on restricted Hartree–Fock orbitals, with a frozen core and frozen natural orbitals, in x2c-TZVPPall, and MP2 adds the step to x2c-QZVPPall with diffuse functions, without extrapolating. Whatever the cluster leaves out, such as most of a molecule's binding by dispersion, stays the hybrid's. As a test of the cut, the change from r²SCAN+rVV10 to HSE06-D3(BJ) in the barrier differs by 0.01 eV between cluster and slab, or 1% of that value.", "zero_point_terms": "They are harmonic, from the vibrations of 12 atoms at and around the reacting bonds, with all the others held. Each is for r²SCAN+rVV10's own states, and needn't suit a method whose value is between others.", "warnings": "The optimiser's points go through the program's interface for dynamics, which can warn of a trajectory's energy whenever the search jumps to an unrelated structure. A real change of electronic state at a given structure shows against its single point, and is then listed as a doubt."}, "known_errors": ["This sort of step missed our check against measurements. Against 4 measured apparent activation energies, of silanes with silica's OH and of water with Al–CH₃, with zero-point terms added, r²SCAN+rVV10 was off by 0.27 eV on average (31% of their mean size), and too low in 2. On the same structures the error was 0.26 eV (30%) in HSE06-D3(BJ), 0.28 eV (33%) in rev-vdW-DF2, 0.48 eV (56%) in RPBE. Of 5 differences over 0.3 eV between those cases, r²SCAN+rVV10 had the right sign in 3, and was off by 0.45 eV (55%) on average. One reference was measured in supercritical CO₂, and one is our slope through two measured rates. No barrier of a metal precursor, or on a nitride, was checked. As a rough test of energies, one molecule's ligand exchanges in r²SCAN+rVV10 released this share of a whole cycle's measured heat, which includes the film's condensation: 72% for Al₂O₃.", "In 97 random steps of this kind, searched with one potential, a second search with twice the tries found a path more than 0.1 eV lower, or one with no barrier, in 16, where barriers averaged 0.9 eV. Three slower ones hadn't ended, and neither search can find a mechanism that wasn't among its routes.", "On our structures, mostly of non-metals, VASP's single points repeated 133 of r²SCAN+rVV10's barriers to 0.008 eV on average (1% of their mean size), and 159 reaction energies to 0.012 eV (1%). A finer k-mesh moved such values by under 0.01 eV on average (under 1%), and by 0.17 eV at most.", "Energies are electronic ones, extrapolated to no smearing, with no zero-point, thermal or entropy terms and no spin–orbit coupling. They hold for this slab and coverage, and the slab's size wasn't varied for this case."], "doubts": ["Some of these results are doubtful; see the notes after them."], "reacting_bonds": {"site_and_mechanism": "at the grafted Mo, with the molecule's proton passed on by an OH bonded to one Si", "bonds_to_form": ["Mo112–O117", "H118–O106", "H109–Cl113"], "bonds_to_break": ["O117–H118", "O106–H109"], "bonds_free_to_break_or_stay": ["Mo112–Cl113"]}, "outcome": "One saddle was found on the path. The path's largest rise is from the path's start to the products apart.", "values": [{"quantity": "barrier", "definition": "The energy of the saddle less that of the path's start.", "eV": {"r²SCAN+rVV10": 1.02, "CCSD(T) on a cluster": 1.12, "HSE06-D3(BJ)": 1.01, "rev-vdW-DF2": 0.93, "RPBE": 0.86, "ωB97M-V on a cluster": 1.07}, "agreement": "The slab's 3 methods with dispersion span 0.09 eV, or 9% of r²SCAN+rVV10's value.", "zero_point_term_to_add_eV": {"r²SCAN+rVV10": -0.13}}, {"quantity": "saddle's energy from the gas", "definition": "The energy of the saddle less that of the reactants apart. It's negative where the saddle lies below the gas's level.", "eV": {"r²SCAN+rVV10": -0.12, "CCSD(T) on a cluster": 0.1, "HSE06-D3(BJ)": 0.04, "rev-vdW-DF2": -0.05, "RPBE": 0.48, "ωB97M-V on a cluster": 0.07}, "agreement": "The slab's 3 methods with dispersion disagree on the sign, and span 0.16 eV, or 133% of r²SCAN+rVV10's value. RPBE, without dispersion, has the opposite sign to r²SCAN+rVV10. CCSD(T) on a cluster has the opposite sign to r²SCAN+rVV10. ωB97M-V on a cluster has the opposite sign to r²SCAN+rVV10.", "zero_point_term_to_add_eV": {"r²SCAN+rVV10": -0.01}}, {"quantity": "reverse barrier", "definition": "The energy of the saddle less that of the path's end.", "eV": {"r²SCAN+rVV10": 0.2, "CCSD(T) on a cluster": 0.38, "HSE06-D3(BJ)": 0.31, "rev-vdW-DF2": 0.21, "RPBE": 0.38, "ωB97M-V on a cluster": 0.35}, "agreement": "The slab's 3 methods with dispersion span 0.11 eV, or 55% of r²SCAN+rVV10's value.", "zero_point_term_to_add_eV": {"r²SCAN+rVV10": -0.03}}, {"quantity": "largest rise", "definition": "Each method's own largest rise from one state to a later one, between the reactants and the products, among the states that it calculated. In r²SCAN+rVV10 it's from the path's start to the products apart.", "eV": {"r²SCAN+rVV10": 1.3, "CCSD(T) on a cluster": 1.16, "HSE06-D3(BJ)": 1.19, "rev-vdW-DF2": 1.18, "RPBE": 0.86, "ωB97M-V on a cluster": 1.14}, "agreement": "The slab's 3 methods with dispersion span 0.12 eV, or 9% of r²SCAN+rVV10's value.", "zero_point_term_to_add_eV": {"r²SCAN+rVV10": -0.16}}, {"quantity": "adsorption energy", "definition": "The energy of the path's start less that of the reactants apart. It's negative where the gas binds, before it reacts. Only places near the reacting sites were searched.", "eV": {"r²SCAN+rVV10": -1.14, "CCSD(T) on a cluster": -1.02, "HSE06-D3(BJ)": -0.98, "rev-vdW-DF2": -0.98, "RPBE": -0.38, "ωB97M-V on a cluster": -1.01}, "agreement": "The slab's 3 methods with dispersion agree on the sign, and span 0.16 eV, or 14% of r²SCAN+rVV10's value. RPBE, without dispersion, has the same sign as r²SCAN+rVV10.", "zero_point_term_to_add_eV": {"r²SCAN+rVV10": 0.13}}, {"quantity": "reaction energy", "definition": "The energy of the products apart less that of the reactants apart. It's negative where the step releases energy. The surface after was relaxed from this path's end, and may not be in its lowest form.", "eV": {"r²SCAN+rVV10": 0.16, "CCSD(T) on a cluster": 0.14, "HSE06-D3(BJ)": 0.22, "rev-vdW-DF2": 0.2, "RPBE": 0.19, "ωB97M-V on a cluster": 0.13}, "agreement": "The slab's 3 methods with dispersion agree on the sign, and span 0.06 eV, or 38% of r²SCAN+rVV10's value. RPBE, without dispersion, has the same sign as r²SCAN+rVV10.", "zero_point_term_to_add_eV": {"r²SCAN+rVV10": -0.04}}, {"quantity": "reaction energy to the lowest product found", "definition": "The same equation's energy, to the lowest product of a separate search over sites and conformers, which a learned potential proposed and DFT relaxed. No path to that product was calculated. This case's series take this value. Its route or site, before it relaxed: at the grafted Mo, with the molecule's proton passed on by an OH bonded to one Si. In it O100 is bonded to H118 and Si76; Mo112 is bonded to O98, O117, Cl115, Cl114 and Cl113; O117 is bonded to H119 and Mo112; H118 is bonded to O100.", "eV": {"r²SCAN+rVV10": -0.02, "HSE06-D3(BJ)": 0.06, "rev-vdW-DF2": 0.03, "RPBE": 0.14}, "agreement": "The slab's 3 methods with dispersion lie on both sides of zero, and span 0.08 eV."}, {"quantity": "reaction energy before anything leaves", "definition": "The energy of the path's end less that of the reactants apart.", "eV": {"r²SCAN+rVV10": -0.32, "CCSD(T) on a cluster": -0.28, "HSE06-D3(BJ)": -0.27, "rev-vdW-DF2": -0.26, "RPBE": 0.1, "ωB97M-V on a cluster": -0.29}, "agreement": "The slab's 3 methods with dispersion agree on the sign, and span 0.06 eV, or 19% of r²SCAN+rVV10's value. RPBE, without dispersion, has the opposite sign to r²SCAN+rVV10.", "zero_point_term_to_add_eV": {"r²SCAN+rVV10": 0.02}}, {"quantity": "desorption energy of what leaves", "definition": "The energy of the products apart less that of the path's end. It includes the surface's relaxation afterwards, and no barrier to it was searched for.", "eV": {"r²SCAN+rVV10": 0.48, "CCSD(T) on a cluster": 0.42, "HSE06-D3(BJ)": 0.49, "rev-vdW-DF2": 0.46, "RPBE": 0.09, "ωB97M-V on a cluster": 0.42}, "agreement": "The slab's 3 methods with dispersion agree on the sign, and span 0.03 eV, or 6% of r²SCAN+rVV10's value. RPBE, without dispersion, has the same sign as r²SCAN+rVV10.", "zero_point_term_to_add_eV": {"r²SCAN+rVV10": -0.05}}], "rate_constants": {"about": "log₁₀ of rates in s⁻¹ over one saddle at one site, by harmonic transition-state theory. Each takes its method's energies, and r²SCAN+rVV10's quantum vibrations of the atoms that the zero-point terms cover, with those under 50 cm⁻¹ raised to that. The spread is that of the methods with dispersion. It isn't the whole error, since tunnelling, other paths, anharmonic motion and the other atoms' entropy are left out. None is given where a barrier is too low for the theory, or from a molecule that the method binds by under 3kT. They haven't been checked against measurements, and aren't rates of growth or etching.", "tables": [{"of": "From the gas over the saddle. It's for a free site and an ideal gas at 1 Torr, and holds while adsorbed molecules mostly desorb again. None is given where they would mostly fill the site. The products lie above this saddle, so the whole step can be far slower.", "rates": [{"celsius": 200, "log10_per_second": {"r²SCAN+rVV10": 2.7, "CCSD(T) on a cluster": 0.4, "HSE06-D3(BJ)": 1.1, "rev-vdW-DF2": 2.0, "RPBE": -3.7, "ωB97M-V on a cluster": 0.8}, "spread_in_decades": 2.3}, {"celsius": 300, "log10_per_second": {"r²SCAN+rVV10": 2.4, "CCSD(T) on a cluster": 0.5, "HSE06-D3(BJ)": 1.1, "rev-vdW-DF2": 1.8, "RPBE": -2.9, "ωB97M-V on a cluster": 0.8}, "spread_in_decades": 1.9}, {"celsius": 400, "log10_per_second": {"r²SCAN+rVV10": 2.2, "CCSD(T) on a cluster": 0.6, "HSE06-D3(BJ)": 1.0, "rev-vdW-DF2": 1.7, "RPBE": -2.3, "ωB97M-V on a cluster": 0.8}, "spread_in_decades": 1.6}]}, {"of": "From the path's start over the saddle. The molecule can desorb instead, so this doesn't rank gases by how readily they react. The products lie above this saddle, so the whole step can be far slower.", "rates": [{"celsius": 100, "log10_per_second": {"r²SCAN+rVV10": 0.5, "CCSD(T) on a cluster": -0.9, "HSE06-D3(BJ)": 0.6, "rev-vdW-DF2": 1.6, "RPBE": 2.6, "ωB97M-V on a cluster": -0.2}, "spread_in_decades": 2.5}, {"celsius": 200, "log10_per_second": {"r²SCAN+rVV10": 3.0, "CCSD(T) on a cluster": 1.9, "HSE06-D3(BJ)": 3.1, "rev-vdW-DF2": 3.9, "RPBE": 4.7, "ωB97M-V on a cluster": 2.4}, "spread_in_decades": 2.0}, {"celsius": 300, "log10_per_second": {"r²SCAN+rVV10": 4.6, "CCSD(T) on a cluster": 3.7, "HSE06-D3(BJ)": 4.7, "rev-vdW-DF2": 5.4, "RPBE": 6.0, "ωB97M-V on a cluster": 4.2}, "spread_in_decades": 1.7}, {"celsius": 400, "log10_per_second": {"r²SCAN+rVV10": 5.8, "CCSD(T) on a cluster": 5.0, "HSE06-D3(BJ)": 5.8, "rev-vdW-DF2": 6.4, "RPBE": 6.9, "ωB97M-V on a cluster": 5.4}, "spread_in_decades": 1.4}]}, {"of": "Backwards from the path's end over the saddle. The molecule can desorb instead, so this doesn't rank gases by how readily they react.", "rates": [{"celsius": 100, "log10_per_second": {"r²SCAN+rVV10": 9.3, "CCSD(T) on a cluster": 6.8, "HSE06-D3(BJ)": 7.8, "rev-vdW-DF2": 9.1, "RPBE": null, "ωB97M-V on a cluster": 7.2}, "spread_in_decades": 2.5}, {"celsius": 200, "log10_per_second": {"r²SCAN+rVV10": 9.7, "CCSD(T) on a cluster": 7.8, "HSE06-D3(BJ)": 8.6, "rev-vdW-DF2": 9.6, "RPBE": null, "ωB97M-V on a cluster": 8.1}, "spread_in_decades": 1.9}, {"celsius": 300, "log10_per_second": {"r²SCAN+rVV10": 10.0, "CCSD(T) on a cluster": 8.4, "HSE06-D3(BJ)": 9.1, "rev-vdW-DF2": 9.9, "RPBE": null, "ωB97M-V on a cluster": 8.7}, "spread_in_decades": 1.6}, {"celsius": 400, "log10_per_second": {"r²SCAN+rVV10": 10.2, "CCSD(T) on a cluster": 8.9, "HSE06-D3(BJ)": 9.4, "rev-vdW-DF2": 10.2, "RPBE": null, "ωB97M-V on a cluster": 9.1}, "spread_in_decades": 1.3}]}]}, "states": {"about": "All of these are r²SCAN+rVV10's, unless a key names another method. An atom's number is its place in the cell, and a bonded neighbour is any atom within about 1.3 times the sum of the covalent radii, which at a saddle can be a mere contact. Energies count from the surface before the step, with any arriving gas far away. An imaginary wavenumber is from DFT's curvature along a direction that the optimiser's model gave, so its size is a lower limit. Stiff vibrations are the harmonic ones above 1300 cm⁻¹, of the atoms around the reacting bonds alone. Atoms' moments are Hirshfeld's. A slab's gap and edges are those of the whole thin slab at its k-points, surface states and underside included, so they aren't the material's own. Where a molecule has no bound empty level, its LUMO is a state of its box. The dipole is the whole cell's, and is positive where its positive end is on top.", "in_order": [{"state": "the surface before the step", "is": "a minimum", "lengths_Å": {"H109–Cl113": 2.28, "O106–H109": 0.97, "Mo112–Cl113": 2.39}, "stiff_vibrations_per_cm": [3667], "bonded_neighbours_Å": {"O106": "H109 0.97, Si82 1.62", "H109": "O106 0.97", "Mo112": "O98 1.79, Cl115 2.25, Cl116 2.25, Cl114 2.29, Cl113 2.39", "Cl113": "Mo112 2.39"}, "bader_charges_e": {"O106": -1.47, "H109": 0.62, "Mo112": 2.23, "Cl113": -0.56}, "moments_muB": {"cell": 1.0, "Mo112": 0.78}, "gap_eV": {"r²SCAN+rVV10": 0.9, "HSE06-D3(BJ)": 2.12}, "band_edges_from_the_vacuum_eV": {"r²SCAN+rVV10": {"highest_filled": -6.77, "lowest_empty": -5.87}, "HSE06-D3(BJ)": {"highest_filled": -7.68, "lowest_empty": -5.55}}, "dipole_e_Å": -0.21}, {"state": "the arriving gas", "is": "a molecule of H₂O", "lengths_Å": {"O117–H118": 0.96}, "stiff_vibrations_per_cm": [1642, 3811, 3913], "bonded_neighbours_Å": {"O117": "H118 0.96, H119 0.96", "H118": "O117 0.96"}, "bader_charges_e": {"O117": -1.13, "H118": 0.57}, "homo_lumo_gap_eV": {"r²SCAN+rVV10": 7.22, "HSE06-D3(BJ)": 7.97}}, {"state": "the path's start", "is": "a minimum", "energy_eV": -1.14, "lengths_Å": {"Mo112–O117": 2.17, "H118–O106": 1.68, "H109–Cl113": 2.28, "O117–H118": 0.99, "O106–H109": 0.97, "Mo112–Cl113": 2.42}, "stiff_vibrations_per_cm": [1661, 3226, 3606, 3727], "bonded_neighbours_Å": {"O106": "H109 0.97, Si82 1.63", "H109": "O106 0.97", "Mo112": "O98 1.86, O117 2.17, Cl115 2.28, Cl114 2.28, Cl116 2.31, Cl113 2.42", "Cl113": "Mo112 2.42", "O117": "H119 0.97, H118 0.99, Mo112 2.17", "H118": "O117 0.99"}, "bader_charges_e": {"O106": -1.45, "H109": 0.63, "Mo112": 2.33, "Cl113": -0.58, "O117": -1.22, "H118": 0.66, "sum over the atoms from the gas": 0.08}, "moments_muB": {"cell": 1.0, "Mo112": 0.8}, "gap_eV": {"r²SCAN+rVV10": 0.94, "HSE06-D3(BJ)": 2.15}, "dipole_e_Å": -0.32}, {"state": "the saddle", "is": "a saddle", "energy_eV": -0.12, "lengths_Å": {"Mo112–O117": 1.94, "H118–O106": 1.0, "H109–Cl113": 1.39, "O117–H118": 1.61, "O106–H109": 1.46, "Mo112–Cl113": 3.4}, "angles_deg": {"H118–O117–Mo112": 124, "Cl113–Mo112–O117": 75, "O117–H118–O106": 164, "H109–O106–H118": 95, "O106–H109–Cl113": 166, "Mo112–Cl113–H109": 83}, "imaginary_wavenumber_per_cm": 63, "stiff_vibrations_per_cm": [1684, 3000, 3618], "bonded_neighbours_Å": {"O106": "H118 1.00, Si82 1.63", "H109": "Cl113 1.39", "Mo112": "O98 1.85, O117 1.94, Cl116 2.22, Cl115 2.25, Cl114 2.35", "Cl113": "H109 1.39", "O117": "H119 0.97, Mo112 1.94", "H118": "O106 1.00"}, "bader_charges_e": {"O106": -1.46, "H109": 0.48, "Mo112": 2.33, "Cl113": -0.51, "O117": -1.14, "H118": 0.67}, "moments_muB": {"cell": 1.0, "Mo112": 0.8}, "gap_eV": {"r²SCAN+rVV10": 1.16, "HSE06-D3(BJ)": 2.4}, "dipole_e_Å": -0.3}, {"state": "the path's end", "is": "a minimum", "energy_eV": -0.32, "lengths_Å": {"Mo112–O117": 1.93, "H118–O106": 0.99, "H109–Cl113": 1.32, "O117–H118": 1.64, "O106–H109": 1.77, "Mo112–Cl113": 4.99}, "stiff_vibrations_per_cm": [2441, 3207, 3577], "bonded_neighbours_Å": {"O106": "H118 0.99, Si82 1.62", "H109": "Cl113 1.32", "Mo112": "O98 1.80, O117 1.93, Cl115 2.25, Cl116 2.26, Cl114 2.33", "Cl113": "H109 1.32", "O117": "H119 0.98, Mo112 1.93", "H118": "O106 0.99"}, "bader_charges_e": {"O106": -1.49, "H109": 0.4, "Mo112": 2.33, "Cl113": -0.42, "O117": -1.12, "H118": 0.66}, "moments_muB": {"cell": 1.0, "Mo112": 0.8}, "gap_eV": {"r²SCAN+rVV10": 1.27, "HSE06-D3(BJ)": 2.55}, "dipole_e_Å": -0.37}, {"state": "the surface after the step", "is": "a minimum", "lengths_Å": {"Mo112–O117": 1.9, "H118–O106": 0.97, "O117–H118": 1.75}, "stiff_vibrations_per_cm": [3569, 3632], "bonded_neighbours_Å": {"O106": "H118 0.97, Si82 1.59", "Mo112": "O98 1.79, O117 1.90, Cl114 2.28, Cl116 2.30, Cl115 2.32", "O117": "H119 0.97, Mo112 1.90", "H118": "O106 0.97"}, "bader_charges_e": {"O106": -1.49, "Mo112": 2.33, "O117": -1.09, "H118": 0.66}, "moments_muB": {"cell": 1.0, "Mo112": 0.8}, "gap_eV": {"r²SCAN+rVV10": 1.06, "HSE06-D3(BJ)": 2.32}, "band_edges_from_the_vacuum_eV": {"r²SCAN+rVV10": {"highest_filled": -6.51, "lowest_empty": -5.45}, "HSE06-D3(BJ)": {"highest_filled": -7.45, "lowest_empty": -5.14}}, "dipole_e_Å": -0.27}, {"state": "the leaving gas", "is": "a molecule of HCl", "lengths_Å": {"H109–Cl113": 1.28}, "stiff_vibrations_per_cm": [2969], "bonded_neighbours_Å": {"H109": "Cl113 1.28", "Cl113": "H109 1.28"}, "bader_charges_e": {"H109": 0.29, "Cl113": -0.29}, "homo_lumo_gap_eV": {"r²SCAN+rVV10": 7.77, "HSE06-D3(BJ)": 8.29}}]}, "structures": {"about": "Positions in Å of the reacting groups and the atoms that hold them, with the vacuum along +z. The slab is periodic in its plane, so two bonded atoms may be printed a cell apart. The minima and saddles are r²SCAN+rVV10's.", "the path's start": "Si82 3.45 2.77 12.79; O98 3.34 -1.48 13.82; O106 3.24 2.14 14.28; H109 4.03 1.80 14.74; Mo112 3.08 -1.57 15.66; Cl113 4.86 0.05 15.95; Cl114 4.50 -3.32 15.92; Cl115 2.60 -1.30 17.87; Cl116 1.22 -2.90 15.37; O117 1.80 0.17 15.36; H118 2.22 0.95 14.91; H119 0.91 0.09 15.00", "the saddle": "Si82 3.46 2.75 12.80; O98 3.31 -1.44 13.86; O106 3.38 2.15 14.31; H109 4.46 1.46 15.01; Mo112 2.59 -1.47 15.56; Cl113 5.24 0.65 15.83; Cl114 3.52 -3.62 15.79; Cl115 3.07 -1.05 17.72; Cl116 0.53 -2.30 15.54; O117 1.85 0.31 15.30; H118 2.66 1.52 14.62; H119 0.92 0.44 15.04", "the path's end": "Si82 3.51 2.72 12.85; O98 3.28 -1.54 13.78; O106 3.51 2.18 14.37; H109 5.13 1.95 15.05; Mo112 2.59 -1.45 15.44; Cl113 6.37 1.80 15.47; Cl114 3.22 -3.62 16.04; Cl115 4.01 -0.63 16.98; Cl116 0.44 -2.07 15.77; O117 1.89 0.34 15.33; H118 2.85 1.54 14.73; H119 0.98 0.49 15.03"}, "notes_on_the_results": {"doubts": ["Another proposed path, which might be lower, came to nothing in DFT. The path has a hump, at which no saddle was found."]}, "run_times": ["search for the lowest product with the learned potential PET-MAD and D3(BJ), 2 runs (118 to 119 atoms): 451 to 513 s each on 16 vCPUs (AMD EPYC).", "first guesses at the step's saddles with the learned potential PET-MAD and D3(BJ), 3 runs (118 to 119 atoms): 300 to 446 s each on 16 vCPUs (AMD EPYC, Intel Xeon).", "relaxations with a learned potential, and not DFT, 4 runs (116 to 119 atoms): 34 to 40 s each on one shared H100.", "checks of the proposed structures with the learned potential PET-MAD and D3(BJ), 4 runs (118 to 119 atoms): 42 to 570 s each on 8 vCPUs (AMD EPYC).", "r²SCAN+rVV10 relaxation in our DFT code, with the learned potential PET-MAD choosing the steps, 26 runs (112 to 119 atoms): 25 to 389 s each on 16 vCPUs (AMD EPYC, Intel Xeon).", "r²SCAN+rVV10 single point in our DFT code, with a search for lower electronic states, 29 runs (112 to 119 atoms): 40 to 254 s each on 16 vCPUs (AMD EPYC).", "r²SCAN+rVV10 relaxation of a molecule in our DFT code, with the learned potential PET-MAD choosing the steps, 4 runs (2 to 6 atoms): 10 to 64 s each on 8 vCPUs (AMD EPYC, Intel Xeon).", "r²SCAN+rVV10 single point of a molecule in our DFT code, with a search for lower electronic states, 4 runs (2 to 6 atoms): 15 to 55 s each on 8 vCPUs (AMD EPYC, Intel Xeon).", "search for the step's paths with the learned potential PET-MAD and D3(BJ), 2 runs (119 atoms): 3,503 to 8,562 s each on 16 vCPUs (AMD EPYC, Intel Xeon).", "searches for saddles and their ends with a learned potential, and not DFT, 6 runs (119 atoms): 21 to 420 s each on one shared H100.", "turning groups about their bonds, with no energies, 2 runs: 2 to 3 s each on 4 vCPUs (AMD EPYC).", "r²SCAN+rVV10 search for saddles and their ends in our DFT code, with the learned potential PET-MAD choosing the steps, 2 runs (119 atoms): 11,453 to 23,799 s each on 16 vCPUs (AMD EPYC, Intel Xeon).", "rev-vdW-DF2 single point of a molecule in our DFT code, with a search for lower electronic states, 3 runs (2 to 3 atoms): 10 to 19 s each on 8 vCPUs (AMD EPYC).", "RPBE single point of a molecule in our DFT code, with a search for lower electronic states, 3 runs (2 to 3 atoms): 6 to 20 s each on 8 vCPUs (AMD EPYC, Intel Xeon).", "HSE06-D3(BJ) single point of a molecule in our DFT code, with a search for lower electronic states, 3 runs (2 to 3 atoms): 9 to 12 s each on 8 vCPUs (AMD EPYC).", "rev-vdW-DF2 single point in our DFT code, with a search for lower electronic states, 5 runs (116 to 119 atoms): 70 to 113 s each on 16 vCPUs (AMD EPYC).", "RPBE single point in our DFT code, with a search for lower electronic states, 5 runs (116 to 119 atoms): 74 to 102 s each on 16 vCPUs (AMD EPYC, Intel Xeon).", "HSE06-D3(BJ) single point in our DFT code, with a search for lower electronic states, 5 runs (116 to 119 atoms): 13 to 20 s each on one H200.", "r²SCAN+rVV10 force constants by finite differences in our DFT code, 8 runs (116 to 119 atoms): 834 to 1,988 s each on 16 vCPUs (AMD EPYC).", "r²SCAN+rVV10 force constants by finite differences in our DFT code, 3 runs (2 to 3 atoms): 23 to 85 s each on 8 vCPUs (AMD EPYC, Intel Xeon).", "rev-vdW-DF2 single points on 4 structures in our DFT code, with a search for lower electronic states (119 atoms): 285 s on 16 vCPUs (AMD EPYC).", "RPBE single points on 4 structures in our DFT code, with a search for lower electronic states (119 atoms): 213 s on 16 vCPUs (AMD EPYC).", "HSE06-D3(BJ) single points on 4 structures in our DFT code, with a search for lower electronic states (119 atoms): 51 s on one H200.", "single points of a molecule or a capped cluster in HSE06-D3(BJ), ωB97M-V, r²SCAN+rVV10, in a triple-zeta basis, in our DFT code, 7 runs (2 to 16 atoms): 3 to 78 s each on 8 vCPUs (AMD EPYC).", "CCSD(T) of a molecule or a capped cluster in a triple-zeta basis, with MP2 in a quadruple-zeta one, in our DFT code, 2 runs (13 to 14 atoms): 457 to 1,165 s each on 16 vCPUs (AMD EPYC).", "CCSD(T) of a molecule or a capped cluster in a triple-zeta basis, with MP2 in a quadruple-zeta one, in our DFT code, 2 runs (2 to 3 atoms): 3 to 4 s each on 8 vCPUs (AMD EPYC).", "CCSD(T) of a molecule or a capped cluster in a triple-zeta basis, with MP2 in a quadruple-zeta one, in our DFT code, 3 runs (16 atoms): 446 to 891 s each on 32 vCPUs (AMD EPYC, Intel Xeon)."]}